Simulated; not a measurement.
{"material": "amorphous Ta₆₃Hf₃₇ oxide", "family": "amorphous high-κ oxides", "design": {"base": "Hf", "second": "Ta", "second_percent": 63, "third": null, "third_percent": 0, "fourth": null, "fourth_percent": 0, "nitrogen": 0}, "nominal_atomic_percent": {"Hf": 11.16, "O": 69.83, "Ta": 19.0}, "method": "One cell of this glass, which learned potentials quenched from the melt and DFT then relaxed. One cell's values scatter about the glass's. Springs kept the hot anions from pairing. So fast a quench leaves more disorder than a real glass has, and the composition may really crystallise or unmix. VASP then calculated the cells in r²SCAN+rVV10 at one k-point, without spin. A cell counts as relaxed if no force is over 0.15 eV/Å. A learned potential proposes how the ions follow a strain or a field, and directions in which it slides are pinned. That can leave one cell's modulus a fifth too high. The moduli are Voigt's averages, an upper bound. Neighbours are counted within 1.32 times the cation's usual distance to its three nearest anions, and their means are over the cations. The mean bond length averages each kind of bond's median. The formation energy is from the elements' crystals and molecules, whose runs had their own cutoff and k-meshes, with no correction. The electrons' responses are plain r²SCAN's. The spectrum is of independent electrons on a finer mesh, with the empty bands raised by HSE06's shift. Tauc's line is fitted where α is 30,000 to 200,000 per cm, and no gap is given where it ends well below the cells' lowest transitions. The index is at 633 nm, from ε∞ in a finite field, with that spectrum's dispersion.", "check_against_measurements": {"summary": "Against measurements on dense films and bulk glasses of oxides and oxynitrides, this method's mean error, and its root-mean-square error in a change, were: density 1% low and 5% (45 cases); Young's modulus 18% low and 21% (29 cases); index 1% high and 3% (34 cases); dielectric constant κ 3% low and 37% (76 cases); Tauc gap 13% low and 23% (31 cases, and 1 with no value). Over amorphous materials of all sorts, they were 1% high and 2% for 50 bond lengths, and 1% high and 13% for 53 coordination numbers. No formation energy or thermal conductivity was compared.", "properties": {"density": {"bar": "met", "least_change_taken_as_resolved": "12%"}, "Young's modulus": {"bar": "missed, with an error in a change of 21% (23% among films), against a bar of 11% and 64% for predicting no change", "least_change_taken_as_resolved": "26%"}, "refractive index": {"bar": "missed, with an error in a change of 4.1% among films, against a bar of 3.5% and 19% for predicting no change", "least_change_taken_as_resolved": "7%"}, "dielectric constant κ": {"bar": "missed, with an error in a change of 37% (45% among films), against a bar of 15% and 90% for predicting no change", "least_change_taken_as_resolved": "57%"}, "Tauc gap": {"bar": "missed, with an error in a change of 23%, against a bar of 9% and 39% for predicting no change", "least_change_taken_as_resolved": "26%"}, "mean bond length": {"bar": "missed, with an error in a change of 2.7% among films, against a bar of 2% and 22% for predicting no change", "least_change_taken_as_resolved": "4%"}, "mean coordination number": {"bar": "missed, with an error in a change of 13% (15% among films), against a bar of 10% and 69% for predicting no change", "least_change_taken_as_resolved": "17%"}}}, "atoms_in_the_cell": {"Hf": 11, "O": 72, "Ta": 20}, "density_g_per_cm3": 7.929, "youngs_modulus_gpa": 106.222, "mean_coordination": 6.0, "mean_bond_length_angstrom": 2.033, "formation_energy_ev_per_atom": -3.229, "static_dielectric_constant": 16.48, "refractive_index": 2.067, "tauc_gap_ev": 4.741, "bulk_modulus_gpa": 87.216, "shear_modulus_gpa": 40.949, "electronic_dielectric_constant": 4.115, "hse06_gap_between_levels_at_gamma_ev": 4.619, "failures": [], "structure_from_the_learned_potential": {"cubic_cell_side_angstrom": 11.288, "positions_angstrom": {"Hf": [[7.662, 9.402, 9.984], [9.989, 6.992, 11.231], [6.055, 11.176, 3.916], [1.512, 0.793, 9.039], [4.104, 5.677, 2.379], [1.318, 8.53, 2.348], [1.986, 2.716, 0.809], [7.696, 9.986, 6.833], [3.758, 11.147, 1.313], [9.506, 1.038, 8.498], [8.725, 2.068, 5.16]], "O": [[6.883, 4.146, 10.541], [10.757, 0.507, 10.154], [5.531, 7.218, 2.675], [7.991, 5.129, 8.084], [0.146, 1.984, 1.699], [9.783, 5.167, 10.167], [2.173, 0.713, 4.378], [4.097, 4.18, 3.776], [2.818, 9.799, 2.291], [7.584, 1.296, 3.63], [5.714, 6.568, 8.855], [8.737, 10.477, 8.568], [4.756, 1.376, 4.511], [6.138, 10.138, 8.486], [6.844, 11.115, 10.71], [2.335, 1.004, 7.103], [5.526, 11.045, 2.085], [3.983, 6.625, 4.455], [11.285, 1.153, 7.586], [5.78, 5.297, 1.196], [11.063, 6.716, 6.115], [6.494, 8.285, 6.341], [9.32, 3.037, 3.087], [0.152, 10.044, 1.537], [7.74, 10.111, 4.484], [5.323, 1.556, 8.271], [3.381, 11.168, 9.115], [7.815, 8.549, 2.086], [3.604, 5.519, 7.505], [4.68, 1.645, 10.991], [3.711, 6.467, 11.236], [6.58, 7.903, 10.963], [7.932, 2.216, 8.771], [9.32, 8.751, 10.816], [4.602, 4.178, 9.775], [0.511, 4.604, 7.771], [2.038, 5.242, 5.473], [8.791, 0.626, 6.529], [9.981, 3.587, 5.795], [1.43, 2.712, 9.995], [11.163, 4.812, 3.921], [1.832, 0.651, 0.203], [6.946, 2.797, 6.032], [7.933, 8.085, 8.307], [0.13, 7.122, 1.274], [0.906, 4.538, 0.424], [10.257, 3.014, 9.179], [1.469, 8.254, 4.349], [8.502, 6.165, 1.07], [2.168, 5.244, 9.727], [0.348, 6.597, 10.077], [0.516, 10.174, 6.021], [3.301, 7.876, 8.929], [10.46, 8.481, 3.557], [8.875, 2.91, 0.194], [5.151, 9.335, 4.367], [5.778, 5.924, 6.053], [7.567, 7.12, 4.298], [3.356, 1.681, 2.226], [2.366, 6.613, 2.089], [9.215, 0.451, 1.349], [1.19, 10.061, 9.176], [10.673, 1.326, 4.569], [1.762, 3.366, 2.832], [6.506, 2.596, 1.445], [1.242, 2.856, 5.192], [3.966, 3.132, 6.023], [3.643, 3.988, 1.023], [4.32, 10.055, 10.95], [9.319, 8.855, 5.838], [1.966, 8.43, 0.096], [6.189, 0.081, 6.122]], "Ta": [[5.456, 1.829, 6.422], [5.637, 7.61, 4.68], [11.032, 0.324, 0.728], [0.962, 0.75, 5.87], [5.314, 3.432, 0.148], [11.265, 2.994, 3.555], [6.857, 6.974, 1.211], [5.302, 0.143, 9.628], [6.959, 6.639, 7.573], [8.561, 8.602, 3.785], [3.874, 5.091, 5.733], [3.938, 5.874, 9.363], [3.091, 2.383, 4.028], [0.2, 4.86, 5.899], [0.3, 4.389, 9.637], [1.749, 6.361, 0.162], [8.305, 2.104, 1.731], [2.749, 9.322, 9.887], [11.219, 8.475, 5.381], [8.419, 3.846, 9.58]]}}, "structure_relaxed_by_dft": {"cubic_cell_side_angstrom": 11.214, "positions_angstrom": {"Hf": [[7.643, 9.37, 9.942], [9.922, 6.984, 11.123], [5.995, 11.075, 3.887], [1.514, 0.794, 8.958], [4.082, 5.673, 2.348], [1.293, 8.436, 2.415], [1.983, 2.687, 0.783], [7.661, 9.938, 6.791], [3.705, 11.04, 1.301], [9.453, 1.042, 8.428], [8.627, 2.085, 5.112]], "O": [[6.824, 4.157, 10.474], [10.694, 0.498, 10.06], [5.508, 7.216, 2.646], [7.976, 5.056, 7.989], [0.146, 1.959, 1.664], [9.71, 5.147, 10.093], [2.132, 0.726, 4.31], [4.102, 4.156, 3.732], [2.792, 9.701, 2.325], [7.52, 1.272, 3.592], [5.718, 6.494, 8.801], [8.717, 10.4, 8.505], [4.71, 1.355, 4.457], [6.127, 10.079, 8.437], [6.827, 11.086, 10.663], [2.358, 0.995, 7.029], [5.485, 10.943, 2.05], [3.952, 6.592, 4.388], [0.015, 1.208, 7.517], [5.768, 5.249, 1.219], [10.961, 6.644, 6.167], [6.494, 8.232, 6.309], [9.22, 3.034, 3.053], [0.162, 9.959, 1.577], [7.694, 10.045, 4.46], [5.266, 1.553, 8.225], [3.355, 11.08, 9.045], [7.804, 8.508, 2.078], [3.583, 5.448, 7.462], [4.611, 1.632, 10.921], [3.719, 6.439, 11.201], [6.547, 7.865, 10.878], [7.846, 2.17, 8.734], [9.327, 8.791, 10.776], [4.539, 4.114, 9.696], [0.573, 4.532, 7.725], [2.009, 5.25, 5.4], [8.73, 0.636, 6.474], [9.865, 3.587, 5.791], [1.445, 2.689, 9.927], [11.055, 4.804, 3.887], [1.82, 0.596, 0.185], [6.856, 2.792, 5.982], [7.921, 8.003, 8.312], [0.107, 7.082, 1.264], [0.874, 4.503, 0.432], [10.187, 2.991, 9.114], [1.518, 8.147, 4.417], [8.482, 6.122, 1.059], [2.168, 5.222, 9.699], [0.349, 6.568, 9.972], [0.511, 10.128, 6.018], [3.284, 7.799, 8.829], [10.468, 8.418, 3.584], [8.801, 2.881, 0.179], [5.055, 9.285, 4.378], [5.717, 5.902, 6.007], [7.536, 7.054, 4.27], [3.328, 1.665, 2.179], [2.325, 6.575, 2.099], [9.142, 0.403, 1.334], [1.168, 9.981, 9.054], [10.578, 1.338, 4.526], [1.752, 3.365, 2.802], [6.431, 2.547, 1.436], [1.202, 2.87, 5.159], [3.875, 3.103, 5.948], [3.6, 3.993, 1.024], [4.294, 9.963, 10.865], [9.268, 8.781, 5.811], [1.956, 8.379, 0.095], [6.129, 0.071, 6.087]], "Ta": [[5.369, 1.807, 6.373], [5.609, 7.568, 4.645], [10.958, 0.281, 0.712], [0.947, 0.766, 5.817], [5.271, 3.431, 0.152], [11.163, 2.993, 3.495], [6.84, 6.938, 1.202], [5.268, 0.157, 9.583], [6.966, 6.592, 7.507], [8.55, 8.541, 3.785], [3.837, 5.064, 5.669], [3.941, 5.842, 9.294], [3.059, 2.391, 3.982], [0.188, 4.806, 5.88], [0.303, 4.368, 9.593], [1.738, 6.338, 0.166], [8.225, 2.052, 1.711], [2.721, 9.245, 9.791], [11.193, 8.397, 5.428], [8.356, 3.812, 9.511]]}}, "run_times": ["melt and quench on the learned potential PET-MAD-S 1.6 (with VASP's single points, to correct its pressure), 5 runs (96 to 103 atoms): 3,017 to 7,471 s each on 4 vCPUs (AMD EPYC, Intel Xeon).", "r²SCAN+rVV10 relaxation in VASP, 6 runs (96 to 103 atoms): 338 to 2,321 s each on 16 vCPUs (AMD EPYC, Intel Xeon).", "r²SCAN response to a field in VASP, 4 runs (96 to 103 atoms): 864 to 2,999 s each on 16 vCPUs (AMD EPYC, Intel Xeon).", "r²SCAN+rVV10 force constants in VASP, 4 runs (96 to 103 atoms): 497 to 712 s each on 16 vCPUs (AMD EPYC, Intel Xeon).", "r²SCAN+rVV10 elastic constants in VASP, 6 runs (96 to 103 atoms): 759 to 1,683 s each on 16 vCPUs (AMD EPYC, Intel Xeon).", "HSE06 levels in VASP, 4 runs (96 to 103 atoms): 157 to 416 s each on 16 vCPUs (AMD EPYC, Intel Xeon).", "r²SCAN optical spectrum in VASP, 4 runs (96 to 103 atoms): 509 to 1,037 s each on 16 vCPUs (AMD EPYC, Intel Xeon).", "melt and quench on the learned potential PET-MAD-S 1.6 (103 atoms): 3,947 s on 4 vCPUs (Intel Xeon)."]}